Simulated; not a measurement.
{"material": "amorphous Ga₀.₇La₀.₃O₁.₅ on Si", "family": "amorphous insulators on silicon, germanium and other cubic channels", "design": {"channel": "Si", "host": "Ga", "guest": "La", "share": 0.3, "nitrogen": 0}, "what": "one periodic stack of amorphous Ga₀.₇La₀.₃O₁.₅ and Si(001), with two interfaces", "formula": "Ga35La15O91Si88", "method": "A stack is periodic, with two abrupt interfaces on Si(001), and has no native oxide, interlayer, hydrogen or fixed charge. The insulator has just enough extra anions to take the electrons of the faces' cut bonds. The insulator was melted and quenched between the faces by the learned potential PET-MAD, with every mass set to 25 u, under restraints that keep the channel whole, its back bonds free of anions, the anions apart and the film unpolarised. Then r²SCAN relaxed it for up to about eight steps at one k-point, with the channel's inner planes held, and lined up the two sides by the potentials at their atoms. The insulator's edges are medians over 6 cells of the glass alone, which PET-MAD quenched and r²SCAN relaxed. They are from PBE0 with 1/ε∞ of exact exchange, in one snapshot of PET-MAD's zero-point and 300 K vibrations. The channel's edges are HSE06's at r²SCAN's lattice, with the valence edge raised as spin–orbit coupling raises r²SCAN's. The code is our DFT code, but for the channel's lattice and spin–orbit shift and the glass's ε∞, which are VASP's.", "check_against_measurements": {"summary": "This method failed its check, against internal photoemission from one group on 12 channels and photoemission from seven groups on silicon. Between channels, a change in the insulator's conduction edge over the channel's valence edge was 0.68 eV off (root mean square), where 0.5 was allowed and predicting no change gives 0.70. A change of insulator was 0.69 eV off for electrons, against 0.64, and 0.87 for holes, against 0.92. Without silica, both were about twice as far off as predicting no change. Against internal photoemission, the conduction edges of insulators other than silica lay 0.5 eV too low on silicon, on average, and 0.5 eV too high on germanium. Barriers for holes were 0.7 eV too high on average, and Al₂O₃'s and HfO₂'s on silicon 0.9 to 2.3 eV too high. Nine of the alloy channels weren't compared, SiGe among them. The channel's gap, which the barrier for electrons subtracts, is unchecked, as are the density, the permittivity and the bonds.", "properties": {}}, "caveats": ["The potential feels no long-range field, and it sets where the ions near the interface end up, and so the interface's dipole. Melting eight pairs again in r²SCAN moved their mean barriers by up to 0.7 eV, and the standard errors leave that out.", "A stack has a gap if r²SCAN gives it over 0.3 eV at its one k-point. The others are averaged in, and the mean is unsound if they are the majority.", "By our own rule, a cell is partly crystallised if its cations' strongest Bragg peak is over half a perfect crystal's. Glassy ones have 0.15 to 0.4 of it, and some lie between.", "The hybrid's gaps of these glasses can miss those of real films by about 2 eV either way. Silica's is 9.9 eV against a measured 8.9 (Afanas'ev and Stesmans, 2000)."], "this_stack": {"electron_barrier_ev": 0.196, "hole_barrier_ev": 3.753, "r2scan_gap_at_one_k_point_ev": 0.731}, "mean_of_all_stacks": {"electron_barrier_ev": 0.481, "hole_barrier_ev": 3.467, "percent_with_a_gap": 90.0}, "partly_crystallised": false, "strongest_bragg_peak_of_the_cations": 0.149, "mean_atom_of_the_channel_faces": {"bonds_to_insulator_anions": 2.0, "bonds_to_insulator_cations": 0.0, "bonds_along_the_face": 0.0, "share_with_under_four_bonds": 0.0}, "largest_force_left_ev_angstrom": 0.232, "quench_ps": 15.0, "structure_from_learned_potential": {"lattice_angstrom": [[10.88, 0.0, 0.0], [0.0, 10.88, 0.0], [0.0, 0.0, 31.988]], "sites_fractional": [["Si", 0.023, 0.0076, 0.4273], ["Si", 0.2336, 0.2084, 0.4187], ["Si", 0.0037, 0.4705, 0.4246], ["Si", 0.2805, 0.7941, 0.4242], ["Si", 0.4917, 0.9957, 0.4167], ["Si", 0.7793, 0.2817, 0.4306], ["Si", 0.495, 0.527, 0.4321], ["Si", 0.715, 0.7254, 0.4358], ["Si", 0.1292, 0.3624, 0.3797], ["Si", 0.3768, 0.1215, 0.3739], ["Si", 0.1239, 0.8753, 0.3811], ["Si", 0.3753, 0.635, 0.3838], ["Si", 0.6192, 0.3808, 0.39], ["Si", 0.8743, 0.1239, 0.388], ["Si", 0.6291, 0.8644, 0.384], ["Si", 0.8758, 0.6246, 0.3905], ["Si", 0.9948, 0.2436, 0.34], ["Si", 0.2467, 0.9952, 0.3368], ["Si", 0.9953, 0.7456, 0.3423], ["Si", 0.2512, 0.5022, 0.3414], ["Si", 0.5061, 0.2581, 0.3405], ["Si", 0.7512, 0.9992, 0.3429], ["Si", 0.5017, 0.7501, 0.3395], ["Si", 0.7487, 0.5014, 0.3442], ["Si", 0.125, 0.125, 0.2976], ["Si", 0.375, 0.375, 0.2976], ["Si", 0.125, 0.625, 0.2976], ["Si", 0.375, 0.875, 0.2976], ["Si", 0.625, 0.125, 0.2976], ["Si", 0.875, 0.375, 0.2976], ["Si", 0.625, 0.625, 0.2976], ["Si", 0.875, 0.875, 0.2976], ["Si", 0.0, 0.0, 0.2551], ["Si", 0.25, 0.25, 0.2551], ["Si", 0.0, 0.5, 0.2551], ["Si", 0.25, 0.75, 0.2551], ["Si", 0.5, 0.0, 0.2551], ["Si", 0.75, 0.25, 0.2551], ["Si", 0.5, 0.5, 0.2551], ["Si", 0.75, 0.75, 0.2551], ["Si", 0.125, 0.375, 0.2126], ["Si", 0.375, 0.125, 0.2126], ["Si", 0.125, 0.875, 0.2126], ["Si", 0.375, 0.625, 0.2126], ["Si", 0.625, 0.375, 0.2126], ["Si", 0.875, 0.125, 0.2126], ["Si", 0.625, 0.875, 0.2126], ["Si", 0.875, 0.625, 0.2126], ["Si", 0.0, 0.25, 0.1701], ["Si", 0.25, 0.0, 0.1701], ["Si", 0.0, 0.75, 0.1701], ["Si", 0.25, 0.5, 0.1701], ["Si", 0.5, 0.25, 0.1701], ["Si", 0.75, 0.0, 0.1701], ["Si", 0.5, 0.75, 0.1701], ["Si", 0.75, 0.5, 0.1701], ["Si", 0.125, 0.125, 0.1275], ["Si", 0.375, 0.375, 0.1275], ["Si", 0.125, 0.625, 0.1275], ["Si", 0.375, 0.875, 0.1275], ["Si", 0.625, 0.125, 0.1275], ["Si", 0.875, 0.375, 0.1275], ["Si", 0.625, 0.625, 0.1275], ["Si", 0.875, 0.875, 0.1275], ["Si", 0.9978, 0.9981, 0.0852], ["Si", 0.2516, 0.2503, 0.0841], ["Si", 0.0002, 0.498, 0.0833], ["Si", 0.2542, 0.7476, 0.084], ["Si", 0.5012, 0.9962, 0.0855], ["Si", 0.7539, 0.249, 0.0839], ["Si", 0.5008, 0.4976, 0.0834], ["Si", 0.7578, 0.7477, 0.0847], ["Si", 0.1211, 0.3675, 0.0396], ["Si", 0.377, 0.1201, 0.0432], ["Si", 0.1211, 0.8707, 0.0442], ["Si", 0.3803, 0.6245, 0.0386], ["Si", 0.6274, 0.3716, 0.0409], ["Si", 0.8766, 0.1199, 0.0404], ["Si", 0.6352, 0.8772, 0.0438], ["Si", 0.8826, 0.6279, 0.0393], ["Si", 0.0297, 0.2074, 0.9969], ["Si", 0.2376, 0.0028, 0.0033], ["Si", 0.0207, 0.7432, 0.9939], ["Si", 0.2216, 0.5181, 0.9994], ["Si", 0.5158, 0.2267, 1.0], ["Si", 0.7266, 0.0223, 0.9975], ["Si", 0.5497, 0.728, 0.0008], ["Si", 0.7442, 0.51, 0.9997], ["O", 0.2344, 0.3299, 0.527], ["Ga", 0.6026, 0.7662, 0.6823], ["O", 0.1818, 0.0918, 0.7543], ["O", 0.6779, 0.2731, 0.7979], ["Ga", 0.8596, 0.8501, 0.6925], ["O", 0.9887, 0.8039, 0.9498], ["Ga", 0.2352, 0.2791, 0.8257], ["O", 0.7966, 0.8568, 0.8038], ["O", 0.3886, 0.6717, 0.791], ["Ga", 0.009, 0.6454, 0.6974], ["O", 0.0228, 0.4606, 0.8975], ["Ga", 0.5072, 0.7842, 0.6018], ["O", 0.193, 0.585, 0.5344], ["O", 0.7542, 0.7726, 0.6583], ["O", 0.9926, 0.9277, 0.4678], ["O", 0.3124, 0.2473, 0.4585], ["Ga", 0.7347, 0.1058, 0.5898], ["O", 0.9167, 0.4312, 0.7779], ["O", 0.658, 0.7909, 0.5739], ["Ga", 0.5891, 0.4977, 0.6261], ["O", 0.7024, 0.0837, 0.8599], ["Ga", 0.9436, 0.2778, 0.7526], ["La", 0.3194, 0.7133, 0.9353], ["O", 0.7249, 0.5194, 0.5947], ["O", 0.4005, 0.4962, 0.4703], ["Ga", 0.02, 0.3811, 0.6581], ["Ga", 0.1875, 0.9685, 0.5655], ["Ga", 0.1106, 0.3033, 0.5638], ["O", 0.6727, 0.1258, 0.6497], ["La", 0.702, 0.4754, 0.7445], ["O", 0.1333, 0.6045, 0.7336], ["O", 0.5239, 0.7912, 0.955], ["La", 0.3715, 0.588, 0.7226], ["La", 0.8399, 0.5495, 0.8537], ["O", 0.7999, 0.2535, 0.7216], ["Ga", 0.2998, 0.1057, 0.6288], ["O", 0.2437, 0.8284, 0.888], ["La", 0.7961, 0.4242, 0.5316], ["O", 0.5633, 0.0772, 0.4504], ["O", 0.2909, 0.011, 0.5206], ["O", 0.4185, 0.0929, 0.8871], ["Ga", 0.544, 0.0138, 0.86], ["O", 0.125, 0.1167, 0.4362], ["O", 0.1303, 0.167, 0.8426], ["O", 0.5588, 0.1615, 0.7294], ["O", 0.9245, 0.2474, 0.6427], ["Ga", 0.2324, 0.6954, 0.5748], ["O", 0.5748, 0.8508, 0.8661], ["O", 0.4895, 0.2299, 0.518], ["La", 0.0266, 0.726, 0.4937], ["La", 0.8555, 0.6861, 0.6004], ["Ga", 0.4968, 0.2758, 0.5738], ["O", 0.0587, 0.3378, 0.7134], ["O", 0.6076, 0.3982, 0.6735], ["O", 0.0639, 0.8788, 0.7686], ["O", 0.2511, 0.5845, 0.8694], ["O", 0.6687, 0.5758, 0.8085], ["Ga", 0.3249, 0.1836, 0.5116], ["Ga", 0.5656, 0.2375, 0.6761], ["O", 0.251, 0.9485, 0.6188], ["Ga", 0.0819, 0.0388, 0.8043], ["O", 0.547, 0.3255, 0.8693], ["La", 0.2568, 0.2639, 0.7212], ["O", 0.4513, 0.4254, 0.5983], ["O", 0.6146, 0.6142, 0.4471], ["O", 0.1499, 0.1295, 0.6611], ["O", 0.2491, 0.6239, 0.6256], ["Ga", 0.2954, 0.4631, 0.625], ["O", 0.621, 0.126, 0.9865], ["O", 0.688, 0.0286, 0.5377], ["O", 0.7665, 0.7025, 0.8956], ["O", 0.2005, 0.4079, 0.7891], ["O", 0.1402, 0.1087, 0.9842], ["O", 0.0137, 0.7963, 0.6701], ["La", 0.7466, 0.0613, 0.7735], ["O", 0.0268, 0.9443, 0.8527], ["O", 0.5036, 0.8819, 0.6521], ["O", 0.4917, 0.6162, 0.8959], ["O", 0.9452, 0.139, 0.7843], ["O", 0.3695, 0.9425, 0.7311], ["O", 0.7356, 0.2502, 0.4788], ["O", 0.7664, 0.7844, 0.4797], ["Ga", 0.0167, 0.1179, 0.6206], ["O", 0.2865, 0.9302, 0.9629], ["Ga", 0.5011, 0.9964, 0.6986], ["O", 0.633, 0.906, 0.7231], ["O", 0.3667, 0.2096, 0.7924], ["Ga", 0.8234, 0.1479, 0.6766], ["O", 0.1321, 0.6373, 0.9858], ["O", 0.8869, 0.0112, 0.7048], ["O", 0.6408, 0.6147, 0.9866], ["O", 0.2539, 0.7668, 0.4744], ["O", 0.5784, 0.6537, 0.7253], ["O", 0.5245, 0.6508, 0.6402], ["O", 0.1086, 0.1247, 0.5726], ["Ga", 0.3563, 0.0313, 0.7822], ["La", 0.5878, 0.7813, 0.7906], ["Ga", 0.0672, 0.5112, 0.7776], ["O", 0.2958, 0.3363, 0.8778], ["O", 0.8174, 0.3433, 0.8769], ["Ga", 0.1883, 0.46, 0.9012], ["O", 0.6665, 0.2573, 0.5763], ["O", 0.2653, 0.478, 0.9524], ["O", 0.259, 0.9638, 0.8209], ["O", 0.1489, 0.3684, 0.6173], ["La", 0.2005, 0.0243, 0.8971], ["O", 0.526, 0.8538, 0.4918], ["O", 0.9519, 0.5344, 0.6593], ["Ga", 0.6214, 0.139, 0.4984], ["O", 0.8764, 0.7112, 0.7321], ["O", 0.8886, 0.3852, 0.444], ["O", 0.4171, 0.1395, 0.6699], ["O", 0.981, 0.2366, 0.9501], ["La", 0.4447, 0.509, 0.8397], ["O", 0.4853, 0.4202, 0.7592], ["O", 0.3786, 0.7838, 0.5628], ["Ga", 0.6939, 0.2515, 0.8567], ["Ga", 0.665, 0.8569, 0.5211], ["Ga", 0.605, 0.733, 0.9067], ["Ga", 0.5221, 0.2619, 0.7764], ["La", 0.2034, 0.7584, 0.8244], ["O", 0.0982, 0.5171, 0.4617], ["O", 0.5225, 0.0105, 0.8011], ["O", 0.3582, 0.1853, 0.5838], ["La", 0.1581, 0.9379, 0.7026], ["O", 0.8736, 0.0298, 0.6112], ["O", 0.114, 0.817, 0.5587], ["O", 0.448, 0.2794, 0.9588], ["O", 0.9538, 0.3312, 0.5536], ["O", 0.8967, 0.6163, 0.5361], ["La", 0.8588, 0.8995, 0.8951], ["O", 0.3262, 0.4234, 0.6798], ["O", 0.7742, 0.9687, 0.9543], ["O", 0.373, 0.9119, 0.4325], ["Ga", 0.932, 0.7821, 0.7827], ["Ga", 0.3704, 0.8574, 0.507], ["Ga", 0.4352, 0.2535, 0.904], ["O", 0.8062, 0.4524, 0.9585], ["Ga", 0.2469, 0.4782, 0.4944], ["Ga", 0.9084, 0.3639, 0.9253], ["O", 0.0039, 0.6451, 0.8113]]}, "structure_after_r2scan": {"lattice_angstrom": [[10.88, 0.0, 0.0], [0.0, 10.88, 0.0], [0.0, 0.0, 31.988]], "sites_fractional": [["Si", 0.0208, 0.0116, 0.4268], ["Si", 0.2329, 0.2078, 0.4187], ["Si", 0.0008, 0.4764, 0.4246], ["Si", 0.2775, 0.7962, 0.4238], ["Si", 0.489, 0.9958, 0.4165], ["Si", 0.7791, 0.2868, 0.4312], ["Si", 0.4952, 0.5314, 0.4312], ["Si", 0.7135, 0.7286, 0.4358], ["Si", 0.1285, 0.3652, 0.3812], ["Si", 0.3755, 0.1225, 0.3736], ["Si", 0.1215, 0.8782, 0.3812], ["Si", 0.3737, 0.6379, 0.3836], ["Si", 0.618, 0.3824, 0.3909], ["Si", 0.8724, 0.1281, 0.3887], ["Si", 0.6276, 0.8654, 0.3844], ["Si", 0.8738, 0.6282, 0.3909], ["Si", 0.9958, 0.2448, 0.3404], ["Si", 0.2472, 0.995, 0.3366], ["Si", 0.9955, 0.7467, 0.342], ["Si", 0.2508, 0.5024, 0.3414], ["Si", 0.5061, 0.2584, 0.3404], ["Si", 0.751, 0.0003, 0.343], ["Si", 0.5019, 0.7509, 0.3392], ["Si", 0.7478, 0.5016, 0.3443], ["Si", 0.125, 0.125, 0.2976], ["Si", 0.375, 0.375, 0.2976], ["Si", 0.125, 0.625, 0.2976], ["Si", 0.375, 0.875, 0.2976], ["Si", 0.625, 0.125, 0.2976], ["Si", 0.875, 0.375, 0.2976], ["Si", 0.625, 0.625, 0.2976], ["Si", 0.875, 0.875, 0.2976], ["Si", 0.0, 0.0, 0.2551], ["Si", 0.25, 0.25, 0.2551], ["Si", 0.0, 0.5, 0.2551], ["Si", 0.25, 0.75, 0.2551], ["Si", 0.5, 0.0, 0.2551], ["Si", 0.75, 0.25, 0.2551], ["Si", 0.5, 0.5, 0.2551], ["Si", 0.75, 0.75, 0.2551], ["Si", 0.125, 0.375, 0.2126], ["Si", 0.375, 0.125, 0.2126], ["Si", 0.125, 0.875, 0.2126], ["Si", 0.375, 0.625, 0.2126], ["Si", 0.625, 0.375, 0.2126], ["Si", 0.875, 0.125, 0.2126], ["Si", 0.625, 0.875, 0.2126], ["Si", 0.875, 0.625, 0.2126], ["Si", 0.0, 0.25, 0.1701], ["Si", 0.25, 0.0, 0.1701], ["Si", 0.0, 0.75, 0.1701], ["Si", 0.25, 0.5, 0.1701], ["Si", 0.5, 0.25, 0.1701], ["Si", 0.75, 0.0, 0.1701], ["Si", 0.5, 0.75, 0.1701], ["Si", 0.75, 0.5, 0.1701], ["Si", 0.125, 0.125, 0.1275], ["Si", 0.375, 0.375, 0.1275], ["Si", 0.125, 0.625, 0.1275], ["Si", 0.375, 0.875, 0.1275], ["Si", 0.625, 0.125, 0.1275], ["Si", 0.875, 0.375, 0.1275], ["Si", 0.625, 0.625, 0.1275], ["Si", 0.875, 0.875, 0.1275], ["Si", 0.9967, 0.9995, 0.0856], ["Si", 0.2508, 0.2508, 0.0835], ["Si", 0.9995, 0.4994, 0.0831], ["Si", 0.2522, 0.7489, 0.0842], ["Si", 0.4989, 0.9979, 0.0852], ["Si", 0.752, 0.25, 0.0843], ["Si", 0.4995, 0.4985, 0.0839], ["Si", 0.756, 0.7494, 0.0845], ["Si", 0.1201, 0.3696, 0.0385], ["Si", 0.3755, 0.1213, 0.0418], ["Si", 0.1188, 0.8721, 0.0443], ["Si", 0.3773, 0.6247, 0.039], ["Si", 0.6243, 0.3722, 0.0417], ["Si", 0.8745, 0.1211, 0.0409], ["Si", 0.6299, 0.8767, 0.0435], ["Si", 0.8814, 0.6301, 0.0391], ["Si", 0.0251, 0.2095, 0.9968], ["Si", 0.2329, 0.0042, 0.0032], ["Si", 0.0198, 0.7465, 0.9938], ["Si", 0.2214, 0.5226, 0.9991], ["Si", 0.5154, 0.2292, 0.9993], ["Si", 0.7234, 0.0232, 0.999], ["Si", 0.5436, 0.7244, 0.0012], ["Si", 0.7408, 0.5104, 0.0015], ["O", 0.2275, 0.3398, 0.5209], ["Ga", 0.5939, 0.7847, 0.6845], ["O", 0.093, 0.1606, 0.7499], ["O", 0.6611, 0.2865, 0.7959], ["Ga", 0.8568, 0.8552, 0.6893], ["O", 0.9914, 0.8073, 0.949], ["Ga", 0.2142, 0.2856, 0.8246], ["O", 0.7834, 0.859, 0.7975], ["O", 0.3753, 0.6871, 0.7884], ["Ga", 0.0225, 0.6649, 0.6916], ["O", 0.0126, 0.4615, 0.9002], ["Ga", 0.4962, 0.7916, 0.6024], ["O", 0.1913, 0.5847, 0.537], ["O", 0.7399, 0.7948, 0.6565], ["O", 0.9894, 0.9311, 0.4676], ["O", 0.3207, 0.2354, 0.4576], ["Ga", 0.7188, 0.1156, 0.5908], ["O", 0.9216, 0.4171, 0.7789], ["O", 0.6473, 0.7991, 0.5743], ["Ga", 0.5842, 0.5085, 0.6259], ["O", 0.6849, 0.1018, 0.8586], ["Ga", 0.9481, 0.2555, 0.7582], ["La", 0.3084, 0.726, 0.9315], ["O", 0.717, 0.5281, 0.593], ["O", 0.4012, 0.5015, 0.4701], ["Ga", 0.0218, 0.4057, 0.6569], ["Ga", 0.1776, 0.9756, 0.5657], ["Ga", 0.1135, 0.3241, 0.5605], ["O", 0.6664, 0.1364, 0.6507], ["La", 0.708, 0.4765, 0.745], ["O", 0.1405, 0.6284, 0.7305], ["O", 0.5132, 0.7803, 0.9542], ["La", 0.3754, 0.6005, 0.7193], ["La", 0.8541, 0.5499, 0.8525], ["O", 0.8067, 0.2487, 0.7239], ["Ga", 0.2841, 0.1267, 0.6251], ["O", 0.2697, 0.8512, 0.8799], ["La", 0.7982, 0.4237, 0.5327], ["O", 0.5659, 0.0756, 0.4497], ["O", 0.2847, 0.0157, 0.5215], ["O", 0.4043, 0.1031, 0.8864], ["Ga", 0.5363, 0.0211, 0.864], ["O", 0.1235, 0.1187, 0.4372], ["O", 0.1093, 0.1768, 0.8441], ["O", 0.5392, 0.1842, 0.7282], ["O", 0.9196, 0.2738, 0.6464], ["Ga", 0.225, 0.7041, 0.575], ["O", 0.603, 0.8705, 0.8724], ["O", 0.4876, 0.2357, 0.5173], ["La", 0.0204, 0.7338, 0.4927], ["La", 0.8437, 0.6951, 0.5987], ["Ga", 0.49, 0.2897, 0.5717], ["O", 0.0654, 0.3914, 0.7128], ["O", 0.6057, 0.4101, 0.6732], ["O", 0.0414, 0.8968, 0.7672], ["O", 0.2277, 0.5981, 0.8703], ["O", 0.6854, 0.5788, 0.8053], ["Ga", 0.3211, 0.1884, 0.512], ["Ga", 0.5582, 0.2511, 0.6743], ["O", 0.2413, 0.9666, 0.6189], ["Ga", 0.0502, 0.045, 0.8085], ["O", 0.5284, 0.3393, 0.8661], ["La", 0.2505, 0.2757, 0.7185], ["O", 0.4472, 0.4388, 0.5969], ["O", 0.613, 0.6182, 0.4478], ["O", 0.1413, 0.1619, 0.6577], ["O", 0.2469, 0.6373, 0.6268], ["Ga", 0.2941, 0.477, 0.6239], ["O", 0.621, 0.1286, 0.986], ["O", 0.68, 0.0367, 0.539], ["O", 0.764, 0.6959, 0.8945], ["O", 0.1994, 0.4197, 0.789], ["O", 0.1359, 0.1106, 0.9838], ["O", 0.0127, 0.8179, 0.6661], ["La", 0.7201, 0.0672, 0.7724], ["O", 0.023, 0.9388, 0.8561], ["O", 0.4837, 0.8875, 0.6523], ["O", 0.4842, 0.6436, 0.8814], ["O", 0.9026, 0.1311, 0.7967], ["O", 0.3291, 0.0134, 0.7273], ["O", 0.7353, 0.2547, 0.4799], ["O", 0.7616, 0.7884, 0.4807], ["Ga", 0.0014, 0.1616, 0.613], ["O", 0.2756, 0.9318, 0.9613], ["Ga", 0.4731, 0.0131, 0.6945], ["O", 0.5925, 0.9225, 0.7237], ["O", 0.3517, 0.2176, 0.7916], ["Ga", 0.8216, 0.1563, 0.6753], ["O", 0.1314, 0.6412, 0.9852], ["O", 0.876, 0.0151, 0.7044], ["O", 0.6379, 0.6143, 0.9865], ["O", 0.2483, 0.7667, 0.4744], ["O", 0.5819, 0.6663, 0.7264], ["O", 0.5187, 0.6596, 0.6414], ["O", 0.1092, 0.1379, 0.5704], ["Ga", 0.3561, 0.0413, 0.7846], ["La", 0.5839, 0.7715, 0.7984], ["Ga", 0.0644, 0.5044, 0.7648], ["O", 0.28, 0.3438, 0.8769], ["O", 0.8048, 0.3514, 0.8771], ["Ga", 0.1768, 0.4672, 0.9025], ["O", 0.6576, 0.2693, 0.5781], ["O", 0.2659, 0.4862, 0.9512], ["O", 0.2238, 0.9863, 0.8107], ["O", 0.1477, 0.3885, 0.6143], ["La", 0.1888, 0.0317, 0.8981], ["O", 0.5188, 0.8606, 0.4928], ["O", 0.957, 0.5606, 0.6529], ["Ga", 0.6172, 0.1441, 0.497], ["O", 0.8796, 0.714, 0.7256], ["O", 0.8887, 0.3897, 0.446], ["O", 0.4142, 0.1573, 0.6627], ["O", 0.9742, 0.2344, 0.9496], ["La", 0.4108, 0.5123, 0.8363], ["O", 0.4716, 0.4395, 0.76], ["O", 0.3703, 0.7913, 0.5627], ["Ga", 0.6793, 0.2682, 0.8545], ["Ga", 0.6578, 0.8634, 0.5211], ["Ga", 0.6042, 0.7319, 0.9069], ["Ga", 0.5048, 0.2814, 0.7751], ["La", 0.1885, 0.7707, 0.8212], ["O", 0.0945, 0.5289, 0.4617], ["O", 0.5066, 0.9995, 0.8051], ["O", 0.3465, 0.2046, 0.5797], ["La", 0.1175, 0.98, 0.7031], ["O", 0.8655, 0.06, 0.613], ["O", 0.1048, 0.8229, 0.5586], ["O", 0.4503, 0.2843, 0.9576], ["O", 0.9494, 0.3211, 0.5605], ["O", 0.8953, 0.6155, 0.5366], ["La", 0.8449, 0.9005, 0.8962], ["O", 0.3286, 0.431, 0.678], ["O", 0.7705, 0.9659, 0.956], ["O", 0.3696, 0.9139, 0.4342], ["Ga", 0.9196, 0.7825, 0.7778], ["Ga", 0.3618, 0.8648, 0.5058], ["Ga", 0.4237, 0.2649, 0.9029], ["O", 0.799, 0.4485, 0.9605], ["Ga", 0.2456, 0.4939, 0.4925], ["Ga", 0.8964, 0.3615, 0.926], ["O", 0.9978, 0.6482, 0.8037]]}, "definitions": "The barrier for holes is the channel's valence edge less the insulator's, and that for electrons is the insulator's conduction edge less the channel's. By our own rule, the glass's valence edge passes over one filled level for every 20 anions, which in oxides usually puts it 0.2 to 0.7 eV under the highest, and with nitrogen can put it further. Its conduction edge passes over up to as many empty levels that are spread over fewer than ten atoms.", "run_times": ["r²SCAN and HSE06 on the channel's crystal in our DFT code (8 atoms): 26 s on 16 vCPUs (Intel Xeon).", "melt, quench and vibrations of the glass with PET-MAD, 6 runs (110 atoms): 2,266 to 2,457 s each on 4 vCPUs (AMD EPYC).", "r²SCAN relaxation of the glass in our DFT code, 6 runs (110 atoms): 172 to 294 s each on 16 vCPUs (AMD EPYC, Intel Xeon).", "levels of the glass in our DFT code, once with HSE06 and twice with dielectric-dependent PBE0, 6 runs (110 atoms): 344 to 837 s each on 16 vCPUs (AMD EPYC, Intel Xeon).", "melt and quench of the insulator on the channel with PET-MAD, 10 runs (229 atoms): 842 to 1,359 s each on 16 vCPUs (AMD EPYC).", "r²SCAN relaxation of the stack in our DFT code, 10 runs (229 atoms): 112 to 418 s each on 16 vCPUs (AMD EPYC, Intel Xeon)."]}